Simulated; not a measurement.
{"formula": "BaAuI6", "space_group": "P-1", "property": "Mössbauer parameters", "of": {"nucleus": "197Au"}, "method": {"name": "r²SCAN+rVV10", "program": "dft", "known_error": "Those of linear gold(I) were 11 to 38% too small, and those of square-planar gold(III) up to 1.9 mm/s off, most of all where the measured one is near zero."}, "notes": ["Spin–orbit coupling is left out, which can move the gradients at and beside Au and I. In our tests it moved some heavy elements' by next to nothing, and Bi's in Bi₂Se₃ by over half."], "caution": "The crystal's structure or ground state is in some doubt; see the notes after the results.", "structure": {"cell": {"a": 6.532, "b": 6.467, "c": 8.372, "alpha": 73.47, "beta": 73.39, "gamma": 90.36}, "sites": [["Ba", "1a", 0, 0, 0], ["Au", "1f", 0.5, 0, 0.5], ["I", "2i", 0.174, 0.2424, 0.5337], ["I", "2i", 0.2482, 0.5062, -0.0016], ["I", "2i", 0.428, 0.8947, 0.2362]], "relaxed_in": "r²SCAN+rVV10", "starting_structure": "a calculated one from the Alexandria database"}, "values": {"sites": {"Au": {"isomer_shift_mm_per_s": null, "quadrupole_splitting_mm_per_s": 1.12, "Vzz_1e21_V_per_m2": 10.2, "asymmetry": 0.45, "Vzz_axis": "at 88° to its shortest bond (to I)"}}}, "ground_state": {"method": "r²SCAN+rVV10", "program": "dft", "energy_above_hull_meV_per_atom": 66, "magnetic_order": "none"}, "notes_on_the_results": {"notes": ["The parameters are for atoms at rest. Velocities are for the γ ray of 77.3 keV. The splitting has the sign of eQVzz, for the ground level's tabulated quadrupole moment Q of +547 mb (Stone, IAEA, INDC(NDS)-0833, 2021).", "At Au the isomer shift comes out as +0.83 mm/s.", "By Löwdin's projections in the DFT code, Au's d orbitals hold 9.52 electrons, and dxy + dx²−y² − (dxz + dyz)/2 − dz² is −0.38, with z along the axis of Vzz. These counts move charge from anions to cations, so they compare only between sites with like neighbours, and to about 0.03 electron. A positive imbalance makes Vzz more positive, but uneven p orbitals, which aren't counted, often outweigh it.", "The isomer shift is against a source in Pt, from the density at the nucleus by a straight line that is fitted to the measured shifts of 12 sites. It misses those by nearly a fifth of their range, so the shift isn't given as a value.", "The remaining notes are on the crystal's structure and ground state.", "The crystal's relaxation moved far from the starting structure.", "In our runs, under 1% of the halogen-rich crystals that began from a measured structure were metals without moments. So the real crystal may distort, split its valences or take moments, and have a gap, though HSE06 seldom opened one in such a metal's own structure."]}, "run_times": {"this_property": ["r²SCAN+rVV10 single point with electric field gradients (8 atoms, 1,386 k-points): 4.2 min on 16 vCPUs (Intel Xeon).", "r²SCAN+rVV10 single point with electric field gradients on a coarser k-mesh as a check (8 atoms, 630 k-points): 68 s on 16 vCPUs (Intel Xeon).", "r²SCAN+rVV10 single point (8 atoms, 330 k-points): 45 s on 16 vCPUs (Intel Xeon).", "Together these used 97 vCPU-minutes."]}}